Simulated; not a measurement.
{"formula": "Pb3(PO4)2", "space_group": "C2/c", "property": "surface energy and band edges", "of": {"face": "(1 1 -1)", "termination": "O, with PbO3 at 1.07 Å beneath it as cut"}, "method": {"name": "r²SCAN on a slab, with HSE06 for the band edges that are marked so", "program": "dft", "known_error": "In our tests on ten faces, ionisation energies were on average 0.4 eV off in HSE06 and 0.8 in r²SCAN, and up to 1.1 and 1.7 too low (MgO), and seven faces' affinities 0.3 and 0.4 eV off on average, and up to 0.9 and 1.2; the surface energy is untested."}, "notes": ["The band edges are the crystal's own, and leave out the face's states in the gap.", "The cut isn't flat, but goes round some atoms.", "The slab is bare and stoichiometric. A learned potential (PET-OMat) chose its cut and starting positions, from which r²SCAN relaxed it, with its middle held. A reconstruction may have been missed.", "The remaining notes are on the crystal's structure and ground state.", "The gap in r²SCAN is typically 20 to 30% too narrow, by our tests.", "With spin–orbit coupling a gap in r²SCAN is usually too narrow, so it needn't be nearer the real one than the gap without."], "structure": {"cell": {"a": 11.008, "b": 8.802, "c": 8.897, "beta": 113.11}, "sites": [["Pb", "4e", 0, 0.0869, 0.25], ["Pb", "8f", 0.1474, 0.4538, 0.9389], ["P", "8f", 0.2133, 0.2017, 0.6994], ["O", "8f", 0.134, 0.3022, 0.2374], ["O", "8f", 0.1589, 0.0817, 0.5612], ["O", "8f", 0.1579, 0.3609, 0.6429], ["O", "8f", 0.1734, 0.157, 0.8429]], "relaxed_in": "r²SCAN", "starting_structure": "a measured one from the Crystallography Open Database", "slab": {"atoms": 78, "thickness_A": 17.9, "surface_cell": {"a": 7.05, "b": 9.51, "gamma": 82.9}}}, "values": {"surface_energy_J_per_m2": 0.4, "ionisation_energy_eV": 6.97, "electron_affinity_eV": 3.12, "ionisation_energy_hse06_eV": 7.5, "electron_affinity_hse06_eV": 2.86, "gap_at_face_eV": 3.74, "filled_surface_states_above_valence_top_eV": 0.11, "tensile_surface_stress_averaged_over_directions_N_per_m": 0.5, "outer_atoms_move_out_from_slab_middle_A": {"O": -0.18}}, "ground_state": {"method": "r²SCAN", "program": "dft", "energy_above_hull_meV_per_atom": 0, "magnetic_order": "none"}, "notes_on_the_results": {"notes": ["The cut breaks 6.0 Pb–O (2.37 to 2.77 Å) bonds per nm², besides 6.0 Pb–O (2.80 Å) contacts, for the two new faces together.", "The values leave out spin–orbit coupling, which takes the crystal's gap from 3.86 to 3.57 eV, and can move both band edges."]}, "run_times": {"this_property": ["The learned potential PET-OMat, first guess at the structure, which DFT may not use (26 atoms): 9 s on 4 vCPUs (AMD EPYC).", "The learned potential PET-OMat, screening and relaxations of candidate slabs, 3 runs (at most 128 atoms): from 2.4 min (1 face) to 11 min (13 faces) on 16 vCPUs, summing to 16 min.", "r²SCAN relaxation in a fixed cell, 3 runs (cell with vacuum): from 39 s (78 atoms, 4 k-points, 7 steps) to 80 s (104 atoms, 4 k-points, 7 steps) on 16 vCPUs (Intel Xeon), summing to 3.1 min.", "r²SCAN relaxation in a fixed cell, 2 runs (52 atoms, cell with vacuum): 3.6 min (9 k-points, 12 steps) and 7.6 min (6 k-points, 7 steps) on 4 vCPUs.", "r²SCAN single point, 6 runs (cell with vacuum): from 22 s (52 atoms, 4 k-points) to 75 s (104 atoms, 9 k-points) on 16 vCPUs (Intel Xeon), summing to 4.2 min.", "r²SCAN single point, 4 runs: from 18 s (26 atoms, 45 k-points) to 70 s (52 atoms, 9 k-points, cell with vacuum) on 4 vCPUs, summing to 2.1 min.", "r²SCAN single point with band energies, 2 runs (9 k-points, cell with vacuum): 1.8 min (78 atoms, bands at 17 k-points) and 2.5 min (104 atoms, bands at 20 k-points) on 16 vCPUs (Intel Xeon).", "r²SCAN single point with band energies (26 atoms, 18 k-points, bands at 1 k-point): 19 s on 4 vCPUs (Intel Xeon).", "HSE06 single point with band energies (26 atoms, 18 k-points, bands at 1 k-point): 24 s on 16 vCPUs (Intel Xeon).", "HSE06 single point, 2 runs (4 k-points, cell with vacuum): 75 s (52 atoms) and 3.0 min (78 atoms) on 16 vCPUs (Intel Xeon).", "Together these used 9.7 vCPU-hours.", "These runs were for 3 cuts of its faces together."]}}